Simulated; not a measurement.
{"formula": "ZnAlON", "space_group": "Pmc2_1", "property": "point defect", "of": {"defect": "O vacancy"}, "method": {"name": "DD-RSH-CAM supercell at one k-point, with the atoms held where r²SCAN left them after a search in PBEsol, and corrected for its size", "program": "VASP 6.6.1, with our DFT code for the band gap and the permittivities, and pydefect 0.10.1 for the correction", "known_error": "Seven anion vacancies' levels were 0.2 eV from measured ones on average."}, "notes": ["Charges from +2 to 0 were calculated, in a supercell of 64 atoms whose images lie 9.8 Å apart. There, at one mean-value k-point, away from Γ, VASP relaxed seven defect structures with PBEsol, and then, with r²SCAN, the best at each charge that the defect held. A relaxation stops, often at its first step in the second functional, once it is predicted to gain under 4 meV more in the first or 8 meV in the second, and that gain is counted. One that runs out of steps may have up to 50 meV left. The size correction (after Kumagai and Oba) uses a static permittivity of 8.4 to 10.0 by axis.", "The remaining notes are on the crystal's structure and ground state.", "The gap of an oxide of Zn, Cd, In or tetravalent Sn in r²SCAN is often half the real one."], "caution": "Some of these results are doubtful; see the notes after them.", "structure": {"cell": {"a": 3.146, "b": 5.514, "c": 5.084}, "sites": [["Zn", "2a", 0, 0.1504, 0], ["Al", "2b", 0.5, 0.3352, 0.4872], ["O", "2b", 0.5, 0.3609, 0.8456], ["N", "2a", 0, 0.1899, 0.3849]], "relaxed_in": "r²SCAN", "starting_structure": "a calculated one from the Open Quantum Materials Database"}, "values": {"host_band_gap_eV": 4.46, "stable_charges": [2, 1, 0], "further_charges_may_be_stable": true, "transition_levels": [{"charges": "+2/+1", "above_valence_band_eV": 2.05, "below_conduction_band_eV": 2.41}, {"charges": "+1/0", "above_valence_band_eV": 2.12, "below_conduction_band_eV": 2.34}]}, "ground_state": {"method": "r²SCAN", "program": "our DFT code", "energy_above_hull_meV_per_atom": 0, "magnetic_order": "none"}, "notes_on_the_results": {"notes": ["VASP then ran DD-RSH-CAM on three of the defect's structures and on the perfect cell, with the atoms held. Those are the states that were stable in r²SCAN or might become so, and the hybrid hasn't tested any other charge. The valence-band top is the perfect cell's highest level, moved by r²SCAN's step from its k-point to the true top, and the gap of 4.5 eV is DD-RSH-CAM's by our DFT code. DD-RSH-CAM's share of exact exchange falls from 100% at short range to 24% at long range, which is the inverse of the crystal's electronic permittivity, and is half way between at 0.3 Å.", "As the Fermi level rises through the gap, the defect's charge goes from +2 to +1, then 0. (+2/+1) lies 2.05 eV above the valence-band top and 2.41 eV below the conduction-band bottom. (+1/0) lies 2.12 eV above the valence-band top and 2.34 eV below the conduction-band bottom. No negative state was found to be stable in the gap.", "Counting from the valence-band top, the study from r²SCAN's energies, in HSE06's gap of 3.4 eV, has (+2/+1) at 1.44 eV; (+1/0) at 1.45 eV. That puts (+2/+1) 2.00 eV and (+1/0) 1.99 eV below HSE06's conduction-band bottom.", "At a charge of +2, its 2 nearest Al (at first 1.83 Å away) move about 0.4 Å outwards, and its 2 nearest Zn (at first 2.11 Å away) move about 0.3 Å outwards. At a charge of +1, with one unpaired electron, its 2 nearest Al (at first 1.83 Å away) move about 0.15 Å outwards, and its 2 nearest Zn (at first 2.11 Å away) move about 0.05 Å outwards. At a charge of 0, its 2 nearest Al (at first 1.83 Å away) move by under 0.05 Å on average, and its 2 nearest Zn (at first 2.11 Å away) move about 0.25 Å inwards.", "No run was made at a negative charge, since the search stops where PBEsol shows no level of the defect's own for more electrons, so such a state isn't ruled out.", "The charge +1 is stable by only 0.04 eV, which is within this method's error, so it may not be stable at all. In our tests on nine oxides of Zn, Cd or main-group metals, DD-RSH-CAM's gap was always wider than the measured one, by 0.7 eV on average. So this gap may be too wide, and levels may lie nearer one edge or both than is given."]}, "run_times": {"this_property": ["Our DFT code, r²SCAN DFPT permittivity and Born charges with their ground state (8 atoms, 168 k-points, further k-points of its own for the field's response): 9 s on 16 vCPUs (AMD EPYC).", "Our DFT code, RPA@r²SCAN dielectric matrix at one q-point with its ground state (8 atoms, 4 k-points, 792 empty bands, 150 eV screening cutoff): 19 s on 4 vCPUs (AMD EPYC).", "Our DFT code, DD-RSH-CAM single point (8 atoms, 108 k-points): 30 s on 16 vCPUs (AMD EPYC).", "Our DFT code, DD-RSH-CAM's screened stand-in single point with band energies (8 atoms, 108 k-points, bands at 4 k-points): 52 s on 16 vCPUs (AMD EPYC).", "Our DFT code, r²SCAN single point (8 atoms, 108 k-points): 6 s on 4 vCPUs (AMD EPYC).", "Our DFT code, HSE06 single point with band energies (8 atoms, 108 k-points, bands at 4 k-points): 34 s on 16 vCPUs (AMD EPYC).", "Our DFT code, r²SCAN single point with band energies (8 atoms, 250 k-points, bands at 4 k-points): 9 s on 4 vCPUs (AMD EPYC).", "Our DFT code, r²SCAN DFPT Γ-point phonons, permittivity and Born charges with their ground state (8 atoms, 168 k-points, further k-points of its own for the field's response): 18 s on 16 vCPUs (AMD EPYC).", "pydefect, finite-size charge corrections, 8 runs: 2 to 3 s each on 4 vCPUs (AMD EPYC), summing to 20 s.", "Its runs, timed or not, include those on the perfect crystal, and the semilocal search for the defect's structures."]}}